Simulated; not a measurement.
{"formula": "C6H20CuN4O6", "space_group": "P-1", "property": "Bader charges", "method": {"name": "r²SCAN+rVV10, with Bader's analysis of the density", "program": "our DFT code", "known_error": "In our tests on over 100 crystals, our DFT code's and VASP's mean charges of an element differed by 0.01 e in the median, and by about 0.3 e at most, in perchlorates, where our DFT code's match a calculation with all the electrons."}, "notes": ["Sites are numbered by element in the order of the structure's list, and are given only where an element's atoms differ by 0.05 e or more.", "A Bader charge is not an oxidation state: in a salt it's usually smaller, and in an alloy it also counts how the atoms share the space.", "Our own script averages the atoms' charges, and gives any maximum of the density on a bond between two like atoms of a non-metal or metalloid to those atoms.", "The remaining notes are on the crystal's structure and ground state.", "Without a U, the gap in r²SCAN+rVV10 of a compound with moments on an open d shell can be several times too narrow.", "r²SCAN+rVV10 can choose the wrong magnetic order, or give one to a crystal that really has none."], "caution": "The crystal's structure or ground state is in some doubt; see the notes after the results.", "values": {"mean_charges_e": {"N": -1.15, "H": 0.32, "Cu": 1.07, "C": 0.8, "O": -1.27}, "charges_of_unlike_sites_e": {"H1": 0.45, "H2": 0.46, "H3": 0.62, "H4": 0.62, "H5": 0.44, "H6": 0.06, "H7": 0.44, "H8": 0.02, "H9": 0.03, "H10": 0.05, "C1": 1.73, "C2": 0.32, "C3": 0.34}, "mean_basin_volumes_Å3": {"N": 12.9, "H": 4.3, "Cu": 10.4, "C": 7.0, "O": 16.8}}, "structure": {"cell": {"a": 6.324, "b": 6.547, "c": 7.912, "alpha": 90.66, "beta": 107.45, "gamma": 108.13}, "sites": [["N", "2i", 0.1542, 0.3211, 0.0511], ["N", "2i", 0.2665, 0.9877, 0.2152], ["H", "2i", 0.0617, 0.3774, 0.1154], ["H", "2i", 0.1515, 0.3953, 0.9374], ["H", "2i", 0.1826, 0.8652, 0.7364], ["H", "2i", 0.176, 0.0957, 0.7082], ["H", "2i", 0.1976, 0.8835, 0.295], ["H", "2i", 0.2731, 0.2343, 0.389], ["H", "2i", 0.3893, 0.94, 0.1812], ["H", "2i", 0.4749, 0.5331, 0.2353], ["H", "2i", 0.4432, 0.7735, 0.5967], ["H", "2i", 0.5014, 0.3348, 0.0964], ["Cu", "1a", 0, 0, 0], ["C", "2i", 0.0264, 0.441, 0.5853], ["C", "2i", 0.3818, 0.208, 0.312], ["C", "2i", 0.3946, 0.3649, 0.173], ["O", "2i", -0.0087, 0.754, 0.4376], ["O", "2i", 0.0821, 0.5518, 0.7325], ["O", "2i", 0.2531, 0.0141, 0.7943]], "relaxed_in": "r²SCAN+rVV10", "starting_structure": "a measured one from the Crystallography Open Database"}, "ground_state": {"method": "r²SCAN+rVV10", "program": "our DFT code", "energy_above_hull_meV_per_atom": 100, "magnetic_order": "ferromagnetic", "kind_of_order_is_decided_in_this_method": false}, "notes_on_the_results": {"notes": ["The remaining notes are on the crystal's structure and ground state.", "Its volume ends 5% smaller than in the measured structure from which it began. The calculation leaves out thermal and zero-point expansion.", "The magnetic order is undecided, since the lowest states are too close to rank with confidence."]}, "run_times": {"this_property": ["Our DFT code, r²SCAN+rVV10 single point with Bader charges (37 atoms, 144 k-points, spin-polarised): 36 s on 16 vCPUs (AMD EPYC)."]}}